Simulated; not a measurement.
{"formula": "TiSnO3", "space_group": "P4mm", "property": "band gap under pressure", "method": {"name": "r²SCAN, from cells of slightly less and more volume with the shape and atoms relaxed, at 0 K", "program": "dft", "known_error": "In our tests of r²SCAN on nine mostly stiff crystals without moments, the gap's dE/d ln V was on average 1.0 eV from the measured one and its dE/dP 7 meV per GPa, though a soft crystal's error per GPa can be many times that."}, "notes": ["The slopes leave out spin–orbit coupling, which can change them.", "The remaining notes are on the crystal's structure and ground state.", "The gap in r²SCAN is typically 20 to 30% too narrow, by our tests."], "caution": "Some of these results are doubtful; see the notes after them.", "structure": {"cell": {"a": 3.805, "c": 4.579}, "sites": [["Ti", "1a", 0, 0, 0], ["Sn", "1b", 0.5, 0.5, 0.4241], ["O", "1a", 0, 0, 0.6272], ["O", "2c", 0.5, 0, 0.1272]], "relaxed_in": "r²SCAN", "starting_structure": "a calculated one from the Alexandria database"}, "values": {"gap_slope_with_pressure_meV_per_GPa": -58.8, "gap_slope_with_log_volume_eV": 3.38, "least_direct_gap_slope_with_log_volume_eV": null, "hydrostatic_bulk_modulus_GPa": 57.4}, "measured": ["Measured on TiSnO3 (R-3): bulk modulus 23 GPa (synchrotron powder diffraction in a diamond anvil cell to 19 GPa)."], "ground_state": {"method": "r²SCAN", "program": "dft", "energy_above_hull_meV_per_atom": 94, "band_gap_eV": 1.25, "band_gap_with_spin_orbit_eV": 1.24, "magnetic_order": "none"}, "notes_on_the_results": {"notes": ["With 2% less and more volume (steps of 0.02 in ln V), and the shape and atoms relaxed, the pressure changes by +1.24 and −1.06 GPa, which is a bulk modulus of 57.4 GPa. Each 1% of volume changes a by 0.04% and c by 0.92%.", "The r²SCAN gap changes by −65 meV when squeezed and by +70 meV when stretched, so dE/d ln V is 3.38 eV and dE/dP is −58.8 meV per GPa.", "The least direct gap changes by −19 meV when squeezed and by +27 meV when stretched. Those make no single slope. The squeezed side alone gives a dE/d ln V of 0.94 eV and the stretched side 1.35, and neither counts as a result.", "The remaining notes are on the crystal's structure and ground state.", "Another structure of this formula, one from the Materials Project in space group R-3, lies 83 meV per atom below the crystal."]}, "run_times": {"this_property": ["r²SCAN relaxation in a fixed cell, 5 runs (5 atoms, 588 k-points): from 6 s (1 step) to 17 s (5 steps) on 4 vCPUs (AMD EPYC), summing to 56 s.", "r²SCAN single point with band energies, 3 runs (5 atoms, 150 k-points, bands at 40 k-points): 4 to 5 s each on 4 vCPUs (AMD EPYC), summing to 14 s.", "Together these used 4.7 vCPU-minutes."]}}